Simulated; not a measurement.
{"formula": "Ca4AgBi", "space_group": "C2/c", "property": "magnetic ground state among collinear orders", "method": {"name": "r²SCAN", "program": "dft", "known_error": "On metals with no moment on V to Ni or in an f shell in our tests, it told rightly whether a magnet has a net moment or is an antiferromagnet in 4 of 7, gave moments to 7 of 18 that have no magnetic order, and made weak magnets' moments several times too large. Its competing phases and elements may have used any of our builds. Put on one zero, their energies agreed within 0.13 meV per atom in nine of ten, but about one magnetic run in fifty ended in another state."}, "notes": ["The moments are spins alone, and a site's is that within a sphere whose radius is about 0.4 of its atom's shortest bond.", "A label such as Ca2 counts that element's sites, in the structure's order.", "The values with spin–orbit coupling rest on a further run, with no atom moved and the spins started along c. All the others leave it out.", "r²SCAN can give a metal moments that are too large, or that the real one lacks, and can choose the wrong order."], "caution": "Some of these results are doubtful; see the notes after them.", "structure": {"cell": {"a": 9.961, "b": 14.143, "c": 6.842, "beta": 122.58}, "sites": [["Ca", "8f", 0.1214, 0.1772, 0.0973], ["Ca", "8f", 0.2054, 0.4396, 0.2832], ["Ag", "4e", 0, 0.0022, 0.25], ["Bi", "4e", 0, 0.6354, 0.25]], "relaxed_in": "r²SCAN", "starting_structure": "a calculated one from the Alexandria database"}, "values": {"magnetic_order": "ferromagnetic", "kind_of_order_is_decided_in_this_method": false, "net_moment_μB_per_formula_unit": 0.44, "magnetisation_T": 0.025, "site_moments_μB": {"Ca2": 0.05, "Ag": 0.04}, "spin_polarisation_at_fermi_level_percent": -22, "with_spin_orbit": {"net_spin_moment_μB_per_formula_unit": 0.45}, "without_it_on_the_same_k_points": {"net_spin_moment_μB_per_formula_unit": 0.46}, "list_of_orders": [{"order": "parallel spins", "energy_meV_per_magnetic_atom": 0}, {"order": "no moments", "energy_meV_per_magnetic_atom": 29}]}, "ground_state": {"method": "r²SCAN", "program": "dft", "energy_above_hull_meV_per_atom": 94}, "notes_on_the_results": {"notes": ["By their coarse meshes of k-points, the list's energies can be several meV off.", "The polarisation is averaged over about 0.1 eV, and is negative since it favours the minority spin.", "The magnetic order is undecided, since no order with opposed spins was tried. The values are for parallel spins.", "This is the lowest state found from two collinear starts. The list's distances and energies, per Ag, are from rougher runs with fewer k-points, on the structure relaxed from parallel spins. With the two compared states relaxed and with the full k-points, the best other state lies 24 meV per Ag higher. Most of the moment lies outside the spheres of the atoms that count as magnetic, so these energies aren't couplings between those atoms' spins."]}}